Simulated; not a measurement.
{"formula": "KSrRhO3", "space_group": "C2/m", "property": "plasma frequency and Fermi velocity", "method": {"name": "r²SCAN", "program": "The DFT code and BoltzTraP2 26.3.1", "known_error": "In our tests on 28 metals, its plasma frequencies missed the measured ones by 13% in the median and were mostly too high, most of all in the magnets Fe and FeSn, at 1.7 and 2.6 times the measured."}, "notes": ["BoltzTraP2 interpolated the bands from 853 irreducible k-points. The sums over the Fermi surface are at 300 K, without spin–orbit coupling. The plasma frequency is Drude's, unscreened. All electrons are taken to have one mean free path λ, which isn't calculated. Correlations that make electrons heavier are left out.", "These are the figures of the magnetic order that is given, and can change much with that order.", "The remaining notes are on the crystal's structure and ground state.", "Without a U, r²SCAN can turn an insulating oxide or halide with moments into a metal.", "r²SCAN can give a metal moments that are too large, or that the real one lacks, and can choose the wrong order."], "caution": "Some of these results are doubtful; see the notes after them.", "values": {"plasma_frequency_eV": 1.94, "rms_fermi_velocity_1e5_m_per_s": 2.92, "resistivity_times_mean_free_path_1e-16_ohm_m2": 47.0, "lowest_plasma_frequency_eV": 0.05, "highest_plasma_frequency_eV": 3.36, "resistivity_times_mean_free_path_along_best_axis_1e-16_ohm_m2": 15.9, "resistivity_times_mean_free_path_along_worst_axis_1e-16_ohm_m2": null}, "structure": {"cell": {"a": 13.381, "b": 3.941, "c": 7.575, "beta": 105.94}, "sites": [["K", "4i", 0.1452, 0, 0.0675], ["Sr", "4i", 0.1518, 0, 0.5792], ["Rh", "4i", 0.496, 0, 0.7298], ["O", "4i", 0.0041, 0, 0.2781], ["O", "4i", 0.3451, 0, 0.6439], ["O", "4i", 0.3552, 0, 0.206]], "relaxed_in": "r²SCAN", "starting_structure": "a calculated one from the Alexandria database"}, "ground_state": {"method": "r²SCAN", "program": "dft", "energy_above_hull_meV_per_atom": 49, "magnetic_order": "antiferromagnetic"}, "notes_on_the_results": {"notes": ["The plasma frequency is 3.36 eV along b, 0.23 along a and 0.05 normal to the ab plane, with a root mean square of 1.94. On their own k-mesh, these sums have 0.27 states per eV and atom at the Fermi level.", "The resistivity times λ is 15.9 × 10⁻¹⁶ Ω m² along b, 957 along a and 30000 normal to the ab plane, with a harmonic mean of 47.0. A product of over 999 isn't given as a value, since it is only rough, and the k-mesh's noise can make it far too low.", "A plasma frequency under 0.2 eV may be mostly the k-mesh's noise.", "Its free electrons move almost only along one direction. Such a metal often opens a gap by a Peierls distortion, which needs a larger cell or less symmetry than the relaxation allows.", "The remaining notes are on the crystal's structure and ground state.", "The ground state leaves out spin–orbit coupling, which is strong on Rh, and can change or remove the moments, and with them the order and any gap."]}, "run_times": {"this_property": ["r²SCAN single point with band energies, 5 runs (12 atoms, 640 k-points, spin-polarised): from 91 s (bands at 320 k-points) to 1.9 min (bands at 853 k-points) on 16 vCPUs, summing to 8.8 min.", "BoltzTraP2, band interpolation and Boltzmann transport, 3 runs (12 atoms, 6 bands): from 3 s (121 irreducible k-points) to 6 s (853 irreducible k-points) on 4 vCPUs (AMD EPYC), summing to 13 s.", "Together these used 2.4 vCPU-hours."]}}